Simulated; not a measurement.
{"formula": "Sr3FeO4F", "space_group": "I4/mcm", "property": "dielectric response", "method": {"name": "r²SCAN+U (U = 2.5 eV on Fe) finite displacements for the vibrations and the Born charges, by forces and Berry phases, and HSE06 perturbation theory for the electronic permittivity, at 0 K, in its magnetic order", "program": "dft", "known_error": "In our tests of this method on magnetic insulators in which HSE06 gave a value, most of them with a U, the electronic permittivity was typically 5% from the measured one (12 crystals, whose mean errors reached 10%), and the static one typically 7% (15, many measured at room temperature, whose mean errors reached 21%)."}, "notes": ["Perturbation theory here doesn't take r²SCAN with spin, so the electronic permittivity is HSE06's, on the same structure.", "The indices and the reflectance, at normal incidence, hold well below the gap and above the vibrations, and the polarisability is by Clausius and Mossotti's relation. A single permittivity is a mean over directions, and the single index and the reflectance follow from the mean electronic permittivity. The principal indices are listed lowest first, and the birefringence is their spread.", "Tensors have x along a and y in the plane of a and b, and a Born tensor is that of the atom at its site's listed position, with a row for each direction of the field. An element's sites are numbered in the structure's order.", "The listed frequencies are harmonic, at Γ and transverse, with each degenerate set given once. Stability away from Γ wasn't calculated.", "The remaining notes are on the crystal's structure and ground state.", "In our tests on oxides, the gap in r²SCAN with a U missed measured ones by 0.5 eV on average, and was about as often too wide as too narrow.", "r²SCAN+U can choose the wrong magnetic order, or give one to a crystal that really has none."], "structure": {"cell": {"a": 6.775, "c": 11.459}, "sites": [["Sr", "4a", 0, 0, 0.25], ["Sr", "8h", 0.165, 0.665, 0], ["Fe", "4b", 0, 0.5, 0.25], ["O", "16l", 0.1495, 0.6495, 0.3564], ["F", "4c", 0, 0, 0]], "relaxed_in": "r²SCAN+U (U = 2.5 eV on Fe)", "starting_structure": "a guess, made by putting other elements into another crystal's structure, and relaxing or resizing it with learned potentials"}, "values": {"static_permittivity": 24.0, "electronic_permittivity": 3.45, "ionic_permittivity": 20.5, "refractive_index": 1.86, "principal_refractive_indices": [1.839, 1.839, 1.895], "birefringence": 0.056, "reflectance_below_the_gap": 0.09, "electronic_polarisability_Å3_per_formula_unit": 14.1, "static_permittivity_tensor": [[22.6, 0, 0], [0, 22.6, 0], [0, 0, 26.8]], "electronic_permittivity_tensor": [[3.38, 0, 0], [0, 3.38, 0], [0, 0, 3.59]], "born_charges_e": [{"site": "Sr1", "mean": 2.45, "tensor": [[2.66, 0, 0], [0, 2.66, 0], [0, 0, 2.03]]}, {"site": "Sr2", "mean": 2.57, "tensor": [[2.42, 0.41, 0], [0.41, 2.42, 0], [0, 0, 2.86]]}, {"site": "Fe", "mean": 2.46, "tensor": [[2.23, 0, 0], [0, 2.23, 0], [0, 0, 2.91]]}, {"site": "O", "mean": -2.16, "tensor": [[-2.07, -0.35, -0.39], [-0.35, -2.07, -0.39], [-0.43, -0.43, -2.34]]}, {"site": "F", "mean": -1.41, "tensor": [[-1.48, 0.09, 0], [-0.09, -1.48, 0], [0, 0, -1.29]]}], "infrared_active_frequencies_cm-1": [67, 77, 162, 176, 180, 186, 211, 259, 288, 319, 331, 609, 610], "permittivity_that_each_adds": [5.28, 7.36, 1.07, 0.0, 2.28, 0.82, 2.1, 0.35, 0.42, 0.04, 0.12, 0.39, 0.33], "other_optical_frequencies_cm-1": [49, 69, 95, 107, 116, 119, 144, 150, 172, 177, 182, 203, 209, 243, 260, 262, 319, 324, 374, 386, 577, 619, 678, 679], "highest_polar_longitudinal_frequency_cm-1": 709}, "ground_state": {"method": "r²SCAN+U", "program": "dft", "energy_above_hull_meV_per_atom": 12, "magnetic_order": "antiferromagnetic"}, "notes_on_the_results": {"notes": ["Of the 20.5 that the ions add to the mean permittivity, 7.36 comes from the vibration at 77 cm⁻¹ (kinetic energy 84% Sr and 14% O), 5.28 from that at 67 cm⁻¹ (59% Sr and 34% F) and 2.28 from that at 180 cm⁻¹ (66% Sr and 25% O). The polar vibrations' mean frequency, weighted by what each adds and taken over inverse squares, is 89 cm⁻¹.", "The lowest optical vibration's kinetic energy is 85% Sr and 15% O, and the highest one's 100% O.", "The structure's symmetry forbids piezoelectricity.", "For comparison, the crystal was relaxed again and calculated wholly in PBEsol, with a U of 3.5 eV on Fe. Its volume there is 2.1% smaller. Its gap on the k-mesh is then 2.66 eV. That gives a mean electronic permittivity of 4.00 and a static one of 28.9, with the lowest vibration at 42 cm⁻¹. That relaxation, and any run in PBEsol with phonons or Berry phases, count in this record's times, but not in its values."]}, "run_times": {"this_property": ["r²SCAN+U finite-difference Γ-point phonons with their ground state (18 atoms, 32 k-points, spin-polarised): 1.8 min on 16 vCPUs (AMD EPYC).", "r²SCAN+U single point with Berry-phase polarisation, 2 runs (18 atoms, 4×4×4 k-mesh, spin-polarised): 33 to 44 s each on 4 vCPUs (Intel Xeon).", "r²SCAN+U single point with Berry-phase polarisation, 12 runs (18 atoms, 4×4×4 k-mesh, spin-polarised): 8 to 25 s each on 16 vCPUs, summing to 2.7 min.", "HSE06 single point (18 atoms, 16 k-points, spin-polarised): 39 s on 16 vCPUs (Intel Xeon).", "HSE06 DFPT permittivity and Born charges with their ground state (18 atoms, 16 k-points, further k-points of its own for the field's response, spin-polarised): 3.5 min on 32 vCPUs (Intel Xeon).", "PBEsol+U single point, 2 runs (18 atoms, spin-polarised): 17 s (32 k-points) and 31 s (144 k-points) on 4 vCPUs (AMD EPYC).", "PBEsol+U relaxation (18 atoms, 32 k-points, spin-polarised, 5 steps): 21 s on 4 vCPUs (Intel Xeon).", "PBEsol+U single point with band energies (18 atoms, 144 k-points, bands at 43 k-points, spin-polarised): 19 s on 16 vCPUs (AMD EPYC).", "PBEsol+U single point with band energies (18 atoms, 144 k-points, bands at 12 k-points, spin-polarised): 40 s on 4 vCPUs (AMD EPYC).", "PBEsol+U DFPT Γ-point phonons, permittivity and Born charges with their ground state (18 atoms, 75 k-points, further k-points of its own for the field's response, spin-polarised): 86 s on 16 vCPUs (AMD EPYC).", "Together these used 3.9 vCPU-hours."]}}